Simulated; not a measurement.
{"what": "The least recoil energy that knocks Ga off a surface, as in sputtering and in the ion step of plasma atomic layer etching", "surface": "bare amorphous InGaZnO₄", "kick": "It's given to the Ga atom, along the outward normal.", "series": "Other records change the material, its ending, the modifier, its coverage, the kicked atoms or the angle.", "method": "Born–Oppenheimer molecular dynamics in plane-wave PAW DFT, with r²SCAN in VASP, a cutoff of 400 eV and no dipole correction. It has Γ alone, Gaussian smearing of 0.08 eV, whose free energy it follows, and the PAW files Ga_d, H, In_d, O and Zn.", "search": "The kicked atoms are given one common velocity, and the rest start still, at 0 K. Velocity Verlet moves them on VASP's forces, with no thermostat and a time step that keeps each move under about 0.1 Å. As bonds stretch, the electrons are solved again from spin-polarised starts, and a lower state is taken. A trial near the threshold then goes back to about where that state became the lower. The energy that it still gains is added to the outward motion of the kicked atoms and their ligands. A trial ends once the leading atom has turned back, or has come clear, with whatever it carries, by 2.5 Å more than the covalent radii's sum and at least 4 Å, or by 0.8 Å less once it's over the whole slab and pulled by under 0.2 eV/Å. One that does neither in 1.6 ps or 700 steps, or that nears the slab's next image, counts as not leaving. One that is clear counts as leaving if it has energy to spare. That is its kinetic energy along the normal, less the binding that remains and the numerical drift of the total energy, of which a hot molecule, or one with atoms that weren't kicked, is charged only its rise's share. The binding comes from the slab and the fragment calculated apart, each neutral and as it stands. Kicks are tried until one that takes it off and one that doesn't lie within 6%. That assumes that a stronger kick never does less, which can fail where the atom runs into others or can take them with it. Where that seemed likely, a weaker kick was tried too.", "limits": "This is one site and one direction, and counts only the first flight. What leaves is taken to be neutral, and the electrons stay in their lowest state that was found. Their total spin is free to change, which a real flight may be too quick for, and would then cost more. There are no vibrations, which would spread the threshold, and no spin–orbit coupling, which would lower it for a heavy open-shell atom. It isn't the ion energy at which sputtering begins, since an ion passes on only part of its energy, and that has to be turned outwards.", "check_against_measurements": "Three thresholds in r²SCAN were checked against electron-beam damage. A threshold's largest part is the energy to free an atom, which was checked by 24 elements' cohesive energies, without zero-point or spin–orbit terms. In r²SCAN those are a mean of 0.36 eV (6%) off, and the differences between elements 0.51 eV (25%), of which 94% have the right sign. The three thresholds meet the marks that were set beforehand, and those differences miss theirs, of 20%. Neither check has a surface of this sort, so it's unchecked.", "slab": "Ga₁₂In₁₂Zn₁₂H₆O₅₁, over 116 Å². The slab was cut from a glass that the learned potential PET-MAD-S 1.6 quenched from the melt, and that r²SCAN+rVV10 relaxed to zero stress. Its lower part is held, and carries three split water molecules. That potential placed the water, and annealed the slab, and r²SCAN+rVV10 then chose among several forms. This is one patch of 1.2 nm² of one glass, whose sites differ from each other and from other patches'. Its lattice is r²SCAN+rVV10's, from our DFT code. Its free atoms were relaxed in r²SCAN in VASP, to a largest force of 0.04 eV/Å.", "threshold_in_r²SCAN": {"eV": 14.7, "between_eV": [14.08, 14.85], "found": "where the spare energy vanishes, by interpolation", "the_Ga_leaves_just_above_it_as": "Ga", "ratio_to_the_frozen_removal_energy": 1.23}, "the_kicked_atoms": {"about": "In r²SCAN, before the kick. Bonds are judged by distance, up to 1.25 times the covalent radii's sum, but none is counted between a compound's cations, and only one for an H on a non-metal. Bader's charges scatter by about 0.1 e between like atoms.", "kicked_mass_Da": 69.7, "depth_of_the_Ga_under_the_highest_atom_Å": 1.28, "bonds_to_the_rest_Å": {"Ga–O": [1.83, 1.87, 1.9, 1.9]}, "in_the_way": "Going straight, a kicked Ga would pass 1.59 Å from O 65. They're 1.83 Å apart at rest, and their covalent radii sum to 1.88. So it probably has to squeeze past, and the threshold may not be a measure of its bonds alone.", "Bader_charges_e": {"the_kicked_Ga": 1.87, "mean_of_the_atoms_that_hold_it": {"O": -1.25}}, "the_slab's_gap_on_these_k_points_eV": 2.02}, "frozen_removal_energy": {"about": "The energy to take the kicked atoms far away with every atom frozen, theirs and the slab's, as single points on the r²SCAN structure. The slab and the free atoms are each neutral, and each the lowest that a few starting spins led to. The other methods start from r²SCAN's electronic states, and only rVV10 has long-range dispersion. Nothing relaxes, so it's more than a desorption energy.", "eV": {"r²SCAN": 11.96, "r²SCAN+rVV10": 12.16, "PBEsol": 12.07, "RPBE": 10.29, "HSE06": 12.18}, "the_methods": "agree that it costs energy", "spread_eV": 1.89, "spread_%_of_r²SCAN's": 15.8, "moments_in_r²SCAN_μB": {"free Ga": 1, "the slab that is left": 3.0}}, "trials_in_r²SCAN": [{"kick_eV": 14.08, "outcome": "Ga comes clear, but would fall back", "after_fs": 192, "steps_calculated": 78, "highest_rise_Å": 5.36, "kinetic_energy_along_the_normal_eV": 0.38, "binding_that_remains_eV": 1.37, "spare_eV": -1.13, "gained_by_changes_of_spin_state_eV": 0.04, "drift_of_the_total_energy_%_of_the_kick": 1.0}, {"kick_eV": 14.85, "outcome": "Ga leaves", "after_fs": 148, "steps_calculated": 68, "highest_rise_Å": 5.43, "kinetic_energy_along_the_normal_eV": 1.77, "binding_that_remains_eV": 1.33, "spare_eV": 0.31, "gained_by_changes_of_spin_state_eV": 0.02, "drift_of_the_total_energy_%_of_the_kick": 0.9}, {"kick_eV": 17.04, "outcome": "Ga leaves", "after_fs": 117, "steps_calculated": 62, "highest_rise_Å": 5.53, "kinetic_energy_along_the_normal_eV": 4.71, "binding_that_remains_eV": 1.47, "spare_eV": 3.17, "gained_by_changes_of_spin_state_eV": 0.02, "drift_of_the_total_energy_%_of_the_kick": 0.4}], "the_slowest_flight_that_left": {"about": "In r²SCAN, after the kick of 14.85 eV. The rise, the kinetic energy and the pull are along the normal, for the centre of mass of the kicked atoms with any ligands that hung on them, less any that have broken away. Their moment is that within the PAW spheres, which hold only part of it.", "columns": ["fs", "rise_Å", "kinetic_energy_eV", "the_cell's_potential_energy_eV", "pull_back_eV_per_Å", "moment_μB"], "rows": [[8.45, 0.53, 13.34, 1.38, 4.33, 0.0], [17.68, 1.07, 10.92, 3.14, 4.79, 0.0], [26.18, 1.51, 8.93, 5.02, 4.02, 0.14], [37.6, 2.04, 6.99, 6.93, 3.14, 0.22], [50.47, 2.58, 5.64, 8.0, 1.76, 0.06], [62.11, 3.02, 4.96, 8.41, 1.63, 0.0], [77.22, 3.56, 4.0, 9.21, 1.81, 0.01], [94.13, 4.08, 3.12, 10.44, 1.54, 0.0], [109.13, 4.5, 2.52, 11.3, 1.36, 0.0], [130.13, 5.02, 1.99, 11.31, 0.74, 0.07]], "hardest_pull_eV_per_Å": 4.81, "at_a_rise_of_Å": 1.15, "as_Ga_comes_clear": {"angle_from_the_normal_deg": 14, "kinetic_energy_of_its_sideways_motion_eV": 0.11, "kinetic_energy_of_the_slab_eV": 1.44, "largest_move_of_an_atom_of_the_slab_Å": 1.1}}, "least_energy_of_a_particle_that_could_give_the_kick": {"about": "By the kinematics of one elastic head-on collision, from the r²SCAN threshold. They hold only for one direct hit from behind the atom, as by an electron that has crossed a thin foil, and aren't thresholds for a plasma's ions.", "an_ion_eV": {"He": 71.5, "Ne": 21.1, "Ar": 15.9, "Kr": 14.8, "Xe": 16.2}, "an_electron_keV": 348.0}, "tests_of_the_method": {"The frozen removal energy in r²SCAN on a shifted 2×2 mesh": {"eV": 11.96, "difference_eV": 0.01, "difference_%": 0.1}, "The whole search in PBEsol, on the slab relaxed in it at the same lattice": {"eV": 14.55, "difference_eV": -0.13, "difference_%": -0.9, "between_eV": [14.27, 15.05]}, "The whole search in RPBE, on the slab relaxed in it at the same lattice": {"eV": 12.6, "difference_eV": -2.09, "difference_%": -14.2, "between_eV": [12.05, 12.71]}}, "structure": {"about": "In Å, with atoms counted from 0.", "cell": [[10.829, 0.0, 0.0], [0.318, 10.751, 0.0], [0.0, 0.0, 25.4]], "symbols": ["O", "O", "Zn", "Zn", "O", "In", "In", "O", "O", "O", "Zn", "O", "O", "In", "Ga", "Ga", "O", "O", "O", "O", "O", "Zn", "O", "In", "In", "O", "O", "O", "O", "In", "In", "O", "In", "Zn", "O", "Ga", "O", "Zn", "In", "O", "O", "O", "O", "Zn", "Ga", "O", "O", "Zn", "O", "O", "Ga", "O", "O", "O", "O", "O", "Ga", "Ga", "In", "Zn", "O", "Zn", "In", "In", "Ga", "O", "O", "O", "O", "Ga", "O", "O", "Zn", "O", "Zn", "O", "O", "O", "O", "O", "Ga", "O", "Ga", "Ga", "O", "H", "H", "O", "H", "H", "O", "H", "H"], "positions": [[8.868, 9.608, 3.05], [4.489, 2.702, 5.114], [3.717, 7.121, 3.902], [6.086, 3.032, 4.03], [6.423, 4.947, 3.963], [3.377, 4.463, 5.578], [2.622, 1.39, 5.402], [1.716, 3.176, 5.243], [3.888, 10.652, 4.162], [0.259, 7.92, 5.051], [0.766, 6.134, 4.088], [2.601, 5.678, 4.016], [10.501, 5.272, 5.447], [7.698, 0.346, 4.124], [4.83, 9.322, 5.173], [9.493, 8.29, 4.071], [5.386, 7.717, 4.442], [3.435, 8.628, 6.243], [8.09, 4.944, 6.619], [6.345, 10.305, 5.376], [8.415, 7.617, 5.45], [1.709, 9.127, 5.236], [9.246, 10.39, 5.787], [6.727, 6.307, 5.645], [10.23, 7.105, 6.838], [7.258, 2.042, 5.269], [2.184, 5.177, 7.183], [3.678, 0.929, 7.12], [9.913, 2.411, 6.734], [0.573, 3.853, 6.89], [2.353, 5.377, 9.242], [4.987, 5.459, 6.582], [7.68, 9.351, 6.783], [4.381, 7.154, 7.381], [0.994, 0.127, 5.881], [10.218, 0.599, 6.681], [0.605, 8.418, 7.993], [8.079, 2.971, 6.749], [5.629, 1.426, 6.6], [3.227, 7.307, 8.928], [10.423, 5.516, 8.2], [7.139, 5.666, 9.182], [6.286, 7.765, 7.385], [2.419, 8.978, 7.968], [10.213, 9.255, 9.095], [8.82, 8.297, 8.209], [6.571, 0.066, 8.022], [5.667, 4.56, 8.291], [2.871, 10.26, 9.295], [1.509, 2.48, 8.445], [2.933, 1.27, 8.798], [9.993, 0.3, 8.551], [4.251, 4.563, 9.631], [4.348, 1.684, 9.922], [6.467, 2.804, 7.964], [9.024, 3.418, 9.353], [8.679, 4.986, 8.438], [7.128, 7.528, 9.142], [6.395, 1.183, 9.69], [3.886, 8.468, 10.378], [2.53, 8.754, 11.713], [8.999, 0.112, 11.469], [1.952, 3.082, 12.296], [10.669, 2.054, 9.671], [4.692, 3.285, 10.893], [7.374, 7.853, 13.058], [8.347, 7.836, 10.608], [1.37, 1.511, 11.069], [10.443, 6.866, 12.542], [8.276, 3.39, 11.089], [7.439, 10.633, 11.275], [1.21, 4.72, 10.862], [0.839, 8.062, 11.892], [9.392, 1.944, 11.438], [1.897, 10.417, 11.009], [3.907, 3.329, 12.493], [6.535, 2.89, 10.972], [5.778, 8.382, 10.267], [8.85, 4.954, 11.903], [10.682, 9.592, 10.897], [8.582, 6.817, 12.161], [0.502, 3.872, 13.44], [7.004, 8.871, 11.581], [10.748, 5.05, 12.229], [10.09, 6.826, 2.95], [9.985, 6.903, 2.0], [9.552, 5.044, 5.396], [6.706, 1.677, 2.732], [6.159, 1.301, 2.038], [6.772, 5.285, 3.134], [2.513, 8.651, 3.381], [1.832, 8.44, 2.737], [3.297, 10.146, 3.561]], "held_atoms": [0, 1, 2, 3, 4, 5, 6, 7, 8, 9, 10, 11, 12, 13, 14, 15, 16, 17, 18, 19, 20, 21, 22, 23, 24, 25, 26, 27, 28, 29, 31, 32, 33, 34, 35, 37, 38, 42, 43, 54, 84, 85, 86, 87, 88, 89, 90, 91, 92], "kicked_atoms": [80], "direction_of_the_kick": [0, 0, 1], "moves_of_over_0.2_Å_by_the_end_of_the_trial_at_14.85_eV": {"Ga 57": [-0.01, -0.03, 0.25], "Zn 59": [0.04, -0.16, 0.19], "O 60": [-0.17, -0.11, 0.0], "In 62": [-0.16, 0.21, -0.21], "O 65": [0.7, 0.75, 0.41], "O 66": [0.15, -0.18, 0.18], "O 68": [0.39, 0.05, 0.65], "Ga 69": [0.07, -0.12, 0.17], "O 70": [-0.03, -0.19, 0.06], "O 71": [-0.15, 0.22, 0.15], "Zn 72": [-0.26, 0.12, 0.33], "O 77": [0.01, -0.26, 0.42], "O 78": [0.07, -0.26, 0.31], "Ga 80": [0.35, 0.35, 5.43], "Ga 82": [0.35, -0.25, 0.23], "Ga 83": [-0.19, 0.3, 0.37]}}, "run_times": ["r²SCAN relaxation in VASP (93 atoms): 1,812 s on 16 vCPUs (AMD EPYC).", "single point in VASP (r²SCAN), 7 runs (92 to 93 atoms): 231 to 4,843 s each on 16 vCPUs (AMD EPYC, Intel Xeon).", "single points of a free atom or molecule in VASP, in several spin states (r²SCAN) (1 atoms): 47 s on 16 vCPUs (AMD EPYC).", "a leg of a r²SCAN trajectory in VASP, 19 runs (93 atoms): 4,565 to 6,761 s each on 16 vCPUs (AMD EPYC, Intel Xeon).", "PBEsol relaxation in VASP (93 atoms): 351 s on 16 vCPUs (AMD EPYC).", "a leg of a PBEsol trajectory in VASP, 5 runs (93 atoms): 1,110 to 4,926 s each on 16 vCPUs (AMD EPYC, Intel Xeon).", "single point in VASP (PBEsol), 2 runs (92 atoms): 1,101 to 1,265 s each on 16 vCPUs (Intel Xeon).", "single points of a free atom or molecule in VASP, in several spin states (PBEsol) (1 atoms): 24 s on 16 vCPUs (AMD EPYC).", "RPBE relaxation in VASP (93 atoms): 684 s on 16 vCPUs (Intel Xeon).", "a leg of a RPBE trajectory in VASP, 10 runs (93 atoms): 3,020 to 4,617 s each on 16 vCPUs (AMD EPYC, Intel Xeon).", "single point in VASP (RPBE), 4 runs (92 atoms): 912 to 1,644 s each on 16 vCPUs (AMD EPYC, Intel Xeon).", "single points of a free atom or molecule in VASP, in several spin states (RPBE) (1 atoms): 33 s on 16 vCPUs (AMD EPYC).", "single points in VASP (r²SCAN, r²SCAN+rVV10, PBEsol, RPBE), 2 runs (92 to 93 atoms): 312 to 1,216 s each on 16 vCPUs (AMD EPYC).", "single points of a free atom or molecule in VASP, in several spin states (r²SCAN, r²SCAN+rVV10, PBEsol, RPBE) (1 atoms): 77 s on 16 vCPUs (AMD EPYC).", "r²SCAN single point in VASP, with Bader's charges by critic2 (93 atoms): 211 s on 16 vCPUs (AMD EPYC).", "single points in VASP (r²SCAN, HSE06), 2 runs (92 to 93 atoms): 1,097 to 2,633 s each on 16 vCPUs (AMD EPYC, Intel Xeon).", "single points of a free atom or molecule in VASP, in several spin states (r²SCAN, HSE06) (1 atoms): 73 s on 16 vCPUs (AMD EPYC)."]}